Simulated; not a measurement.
{"material": "Mo₂N on SiGe(110)", "family": "metallic compounds on silicon and germanium", "design": {"semiconductor": "SiGe", "face": "(110)", "contact": "Mo2N"}, "name": "Mo₂N on SiGe(110)", "semiconductor": "SiGe", "semiconductor_face": "(110)", "contact": "Mo2N", "contact_structure": "relaxed from COD 1541975", "contact_space_group": "I4_1/amd", "spin": "none, so any magnetic order is left out", "terminating_element": null, "segregated_element": null, "method": "Periodic cells of alternating semiconductor and contact, each with two interfaces and its own orientation of the contact, which takes the strain. The learned potential PET-MAD chose each cell's endings and arrangement. Our DFT code then relaxed all but the semiconductor's middle in r²SCAN (PAW, 480 eV). A barrier joins r²SCAN's Fermi level to the bulk's HSE06 band edges through the electrostatic potential in that middle, with spin–orbit coupling in the valence edge. It and the interface energy are means of the cell's two interfaces. The interface energy is against the bulk semiconductor and the strained contact, whose strain energy is the learned potential's, at the chemical potentials given, which are in the middle of any range that is left free, and against the pure element for any added atoms. That with no reservoir has each cell at the potentials that favour it least, of those that the two crystals allow. A relaxation has settled once its forces are under 0.12 eV/Å and the next step promises under 0.03 eV, or once they are under 0.35 eV/Å and two steps have gained under 0.03 eV.", "check_against_measurements": {"summary": "This method failed its comparison with measurements on such contacts. Against published barriers of 12 compound contacts on Si and Ge, half of them sputtered nitrides and most with one reading, it was 0.30 eV off (root mean square). The difference between two contacts was 0.36 eV off, which is worse than the 0.26 eV of predicting none, and had the right sign in only 7 of 18 pairs that differ by 0.2 eV or more. Three of the nitrides, including the worst miss, had an amorphous layer at the interface, which the calculation lacks, but it fails without them too. SiGe and interface energies are unchecked. So these values are this method's, and aren't known to be a real contact's.", "properties": {}}, "notes": ["every interface is clean and at 0 K; the search lets the outer 3 to 4 Å of each crystal mix, which for a reactive metal can take up most or all of the contact, as that may be only 11 Å thick", "the search is short and can miss the lowest arrangement, and the barriers have no image lowering or band bending", "the k-mesh is shifted to leave out the zone's centre, so states at a band's very edge aren't sampled; a negative barrier means that the Fermi level lies in the band, and its size is rough", "VASP supplied the band edges' small steps from the k-mesh to the true extrema, and the spin–orbit shift", "SiGe is an ordered crystal, which stands for the alloy with equal parts"], "caution": "Some of these results are doubtful; see the notes after them.", "electron_barrier_eV": 0.75, "hole_barrier_eV": 0.29, "hse06_band_gap_eV": 1.03, "interface_energy_J_per_m2": 1.27, "interface_energy_with_no_reservoir_J_per_m2": 1.3, "values_are": "means over the cells", "cells_without_a_result": 0, "barrier_standard_error_eV": 0.1, "barrier_standard_error_is": "from the 0.14 eV by which such a contact's cells usually scatter", "chemical_potentials_against_the_elements_eV": {"Si": 0.01, "Ge": 0.01, "Mo": -0.24, "N": -0.49}, "cells": [{"contact_face": "(001)", "contact_strains_percent": [3.0, -2.9], "area_angstrom2": 108.7, "formula": "Ge60Mo97N47Si63", "electron_barrier_eV": 0.67, "hole_barrier_eV": 0.36, "interface_energy_J_per_m2": 1.2, "k_mesh": [4, 2, 1], "largest_force_eV_per_angstrom": 0.102, "relaxation_settled": true, "thickest_mixed_layer_angstrom": 0.5, "contact_atoms": 144, "contact_atoms_over_3.6_angstrom_from_the_semiconductors": 100, "structure_from_the_learned_potential": {"lattice_angstrom": [[-7.841, 5.545, 0.0], [-3.921, -11.089, 0.0], [2.071, 2.435, 40.095]], "species": ["Mo", "Mo", "Mo", "N", "N", "N", "Mo", "N", "N", "N", "Mo", "Mo", "Mo", "Mo", "Mo", "Mo", "Mo", "Mo", "N", "Mo", "Mo", "N", "N", "Mo", "Mo", "Mo", "Mo", "Mo", "Mo", "Mo", "N", "Mo", "N", "Mo", "Mo", "Si", "Si", "Si", "Ge", "Ge", "Ge", "Mo", "Si", "Ge", "Ge", "Ge", "Si", "Si", "Ge", "Ge", "Ge", "Si", "Si", "Ge", "Si", "Si", "Si", "Ge", "Si", "Ge", "Si", "Ge", "Ge", "Si", "Ge", "Si", "Si", "Si", "Si", "Si", "Ge", "Ge", "Ge", "Ge", "Ge", "Si", "Si", "Si", "Si", "Si", "Ge", "Ge", "Ge", "Ge", "Ge", "Si", "Si", "Si", "Si", "Si", "Ge", "Ge", "Ge", "Ge", "Ge", "Si", "Si", "Si", "Si", "Si", "Ge", "Ge", "Ge", "Ge", "Ge", "Si", "Si", "Si", "Si", "Si", "Ge", "Ge", "Ge", "Ge", "Ge", "Si", "Si", "Si", "Si", "Si", "Ge", "Ge", "Ge", "Ge", "Ge", "Si", "Si", "Si", "Si", "Si", "Ge", "Ge", "Ge", "Ge", "Ge", "Si", "Si", "Ge", "Ge", "Si", "Ge", "Ge", "Si", "Si", "Ge", "Ge", "Ge", "Si", "Si", "Ge", "Si", "Ge", "Si", "Ge", "Si", "Si", "Si", "Si", "Si", "N", "N", "N", "N", "Mo", "Mo", "Mo", "Mo", "Mo", "Mo", "Mo", "Mo", "Mo", "Mo", "N", "Mo", "Mo", "N", "Mo", "Mo", "Mo", "Mo", "Mo", "Mo", "Mo", "Mo", "Mo", "Mo", "N", "N", "N", "N", "N", "N", "Mo", "Mo", "N", "N", "N", "N", "N", "N", "Mo", "Mo", "Mo", "Mo", "Mo", "Mo", "Mo", "Mo", "Mo", "Mo", "Mo", "Mo", "Mo", "Mo", "Mo", "Mo", "Mo", "Mo", "Mo", "Mo", "Mo", "Mo", "Mo", "Mo", "N", "N", "N", "N", "N", "N", "N", "N", "N", "N", "N", "N", "Mo", "Mo", "Mo", "Mo", "Mo", "Mo", "Mo", "Mo", "Mo", "Mo", "Mo", "Mo", "Mo", "Mo", "Mo", "Mo", "Mo", "Mo", "Mo", "Mo", "Mo", "Mo", "Mo", "Mo", "N", "N", "N", "N", "N", "N"], "cartesian_positions_angstrom": [[-7.549, -1.938, -15.888], [-5.496, -5.67, -15.842], [-3.57, -0.095, -15.859], [-7.442, -6.534, -15.782], [-3.482, -4.706, -15.755], [-1.588, 0.798, -15.769], [-5.546, 3.609, -15.769], [-7.459, 2.647, -15.7], [-5.514, -1.04, -15.654], [-9.458, -2.874, -15.7], [-3.538, -9.405, -15.6], [-6.465, -8.417, -15.617], [-1.567, -3.811, -15.53], [-0.553, -1.016, -15.523], [-4.484, -2.862, -15.487], [-8.572, -4.736, -15.498], [-6.529, 0.76, -15.452], [-2.517, -6.565, -15.443], [-7.579, -2.008, -13.846], [-6.492, -3.796, -13.859], [-4.458, 1.712, -13.824], [-5.489, -5.659, -13.776], [-3.49, -0.053, -13.79], [-4.575, -7.52, -13.771], [-7.548, -6.736, -13.746], [-1.455, 0.908, -13.744], [-8.41, -0.135, -13.696], [-2.581, -1.858, -13.703], [-10.318, -5.635, -13.708], [-3.557, -4.736, -13.688], [-5.537, 3.542, -13.702], [-7.493, 2.658, -13.608], [-3.424, -9.303, -13.524], [-5.566, -1.12, -13.492], [-9.427, -2.824, -12.924], [-1.676, -3.78, -12.29], [-8.265, -4.876, -12.29], [-6.372, 0.905, -12.259], [-0.558, -0.985, -12.123], [-6.364, -8.34, -11.978], [-3.118, -6.553, -11.842], [-5.865, -5.595, -11.737], [-5.766, -2.94, -11.601], [-3.832, -1.574, -11.487], [-7.761, -1.428, -11.382], [-9.778, -4.048, -10.22], [-0.06, 0.089, -10.026], [-7.73, -5.53, -9.894], [-2.035, 1.478, -9.86], [-1.95, -4.149, -9.84], [-5.928, 1.237, -9.817], [-3.908, -5.576, -9.774], [-3.905, -0.009, -9.705], [-5.864, -4.11, -9.508], [-7.901, -0.026, -9.49], [-9.807, -2.87, -7.975], [-5.91, 2.805, -7.982], [-7.834, 4.253, -7.985], [-1.917, -2.737, -7.903], [-7.862, -6.919, -7.917], [-5.896, -8.292, -7.871], [-3.89, -6.983, -7.85], [-3.854, -1.352, -7.748], [-5.833, -2.693, -7.654], [-7.89, -1.475, -7.665], [-3.921, 0.055, -5.838], [-7.868, -5.563, -5.912], [-0.005, -0.015, -5.921], [-3.882, -5.569, -5.898], [-7.844, 0.026, -5.828], [-5.865, -4.22, -5.829], [-5.891, 1.439, -5.941], [-1.946, -4.128, -5.911], [-1.949, 1.409, -5.897], [-9.819, -4.166, -5.926], [-5.881, -8.317, -3.921], [-5.881, -2.772, -3.921], [-9.802, -2.772, -3.921], [-1.96, -2.772, -3.921], [-5.881, 2.772, -3.921], [-3.921, -1.386, -3.921], [-7.841, -6.931, -3.921], [-7.841, 4.158, -3.921], [-3.921, -6.931, -3.921], [-7.841, -1.386, -3.921], [-3.921, -5.545, -1.96], [-3.921, 0.0, -1.96], [-7.841, 0.0, -1.96], [-11.762, -5.545, -1.96], [-7.841, -5.545, -1.96], [-1.96, 1.386, -1.96], [-5.881, -4.158, -1.96], [-9.802, -4.158, -1.96], [-1.96, -4.158, -1.96], [-5.881, 1.386, -1.96], [-1.96, -2.772, 0.0], [-5.881, -8.317, 0.0], [-5.881, 2.772, 0.0], [-9.802, -2.772, 0.0], [-5.881, -2.772, 0.0], [-3.921, -6.931, 0.0], [-3.921, -1.386, 0.0], [-7.841, -1.386, 0.0], [-7.841, 4.158, 0.0], [-7.841, -6.931, 0.0], [-11.762, -5.545, 1.96], [-3.921, -5.545, 1.96], [-7.841, -5.545, 1.96], [-7.841, 0.0, 1.96], [-3.921, 0.0, 1.96], [-1.96, -4.158, 1.96], [-1.96, 1.386, 1.96], [-5.881, 1.386, 1.96], [-9.802, -4.158, 1.96], [-5.881, -4.158, 1.96], [-9.802, -2.772, 3.921], [-1.96, -2.772, 3.921], [-5.881, -2.772, 3.921], [-5.881, 2.772, 3.921], [-5.881, -8.317, 3.921], [-7.841, 4.158, 3.921], [-3.921, -6.931, 3.921], [-7.841, -6.931, 3.921], [-7.841, -1.386, 3.921], [-3.921, -1.386, 3.921], [-7.867, -0.032, 5.98], [0.008, -0.05, 5.918], [-3.887, -0.014, 5.898], [-7.838, -5.571, 5.92], [-3.961, -5.513, 5.859], [-9.791, -4.182, 5.877], [-1.978, -4.19, 5.85], [-5.915, -4.114, 5.838], [-5.873, 1.341, 5.911], [-1.943, 1.369, 5.874], [-5.913, -2.477, 7.623], [-9.82, -2.698, 7.768], [-7.841, 3.946, 7.791], [-3.963, -6.954, 7.76], [-5.882, -8.334, 7.828], [-7.873, -6.974, 7.907], [-3.828, -1.343, 7.907], [-1.986, -2.907, 7.868], [-5.852, 2.638, 7.937], [-7.91, -1.232, 8.146], [-5.899, -4.27, 9.024], [-10.133, -4.164, 9.633], [-7.918, -5.358, 9.729], [-7.941, 5.136, 9.815], [-2.041, -4.432, 9.772], [-4.132, -5.739, 9.832], [-5.642, -9.625, 9.832], [-3.592, -0.061, 9.968], [-5.201, 1.665, 10.068], [-7.88, -0.612, 10.74], [-1.959, -2.343, 11.022], [-3.78, -8.027, 11.087], [-9.751, -6.274, 11.085], [-5.818, -4.267, 11.318], [-6.847, -7.243, 12.28], [-8.701, -3.411, 12.291], [-4.931, -1.618, 12.316], [-6.884, 2.136, 12.315], [-8.738, 1.238, 12.341], [-5.927, 0.249, 12.258], [-7.86, 4.102, 12.308], [-7.752, -5.388, 12.386], [-4.828, -6.21, 12.391], [-6.932, -2.383, 12.458], [-4.969, 2.954, 12.425], [-10.516, -4.264, 12.443], [-3.079, -0.663, 12.431], [-3.739, -3.404, 12.498], [-0.984, 0.304, 12.478], [-5.683, -8.961, 12.482], [-9.643, -1.481, 12.484], [-2.879, -5.271, 12.507], [-1.962, -2.48, 14.252], [-7.786, -0.59, 14.284], [-3.892, -8.057, 14.268], [-5.88, -4.359, 14.255], [-9.751, -6.21, 14.253], [-3.943, 1.182, 14.285], [-6.671, -7.066, 14.35], [-8.687, -3.411, 14.378], [-6.67, 2.156, 14.352], [-4.743, -1.502, 14.366], [-8.667, 1.3, 14.484], [-4.754, -6.143, 14.512], [-6.74, -2.458, 14.498], [-4.746, 3.115, 14.521], [-10.652, -4.306, 14.539], [-2.815, -0.59, 14.527], [-0.819, 0.304, 14.538], [-2.752, -5.212, 14.543], [-3.817, -8.005, 16.362], [-9.692, -6.163, 16.349], [-3.816, 1.232, 16.387], [-1.855, -2.454, 16.353], [-7.738, -0.613, 16.385], [-5.775, -4.307, 16.338], [-7.72, -5.222, 16.385], [-5.751, -8.932, 16.372], [-7.718, 4.024, 16.414], [-5.761, 0.342, 16.374], [-3.802, -3.372, 16.409], [-9.681, -1.522, 16.423], [-10.541, -4.255, 16.594], [-4.632, 3.157, 16.586], [-2.657, -0.526, 16.588], [-8.577, 1.306, 16.57], [-6.608, -2.382, 16.579], [-4.616, -6.07, 16.578], [-8.636, -3.359, 18.262], [-6.697, -7.059, 18.252], [-0.803, 0.345, 18.262], [-6.683, 2.186, 18.262], [-4.753, -1.513, 18.266], [-2.759, -5.195, 18.274], [-3.586, -7.912, 18.441], [-9.48, -6.077, 18.438], [-3.599, 1.332, 18.454], [-1.623, -2.376, 18.433], [-7.52, -0.523, 18.469], [-5.558, -4.21, 18.42], [-9.483, -1.435, 18.494], [-7.526, -5.139, 18.476], [-5.56, -8.828, 18.469], [-7.528, 4.104, 18.5], [-5.563, 0.411, 18.476], [-3.606, -3.28, 18.492], [-6.583, -7.011, 20.342], [-0.698, 0.387, 20.357], [-6.571, 2.242, 20.361], [-4.617, -1.456, 20.366], [-2.659, -5.154, 20.375], [-8.537, -3.306, 20.354], [-10.49, -4.239, 20.41], [-4.614, 3.17, 20.43], [-2.676, -0.525, 20.439], [-8.52, 1.316, 20.424], [-6.583, -2.357, 20.395], [-4.638, -6.077, 20.371], [-5.441, -8.786, 20.571], [-7.382, 4.171, 20.577], [-5.448, 0.469, 20.579], [-3.471, -3.231, 20.584], [-9.342, -1.374, 20.569], [-7.423, -5.087, 20.57], [-3.581, -7.913, 22.248], [-9.41, -6.035, 22.283], [-3.539, 1.356, 22.318], [-1.613, -2.359, 22.27], [-7.45, -0.475, 22.297], [-5.529, -4.194, 22.252], [-6.393, -6.935, 22.426], [-0.49, 0.488, 22.439], [-6.376, 2.302, 22.458], [-4.425, -1.369, 22.46], [-2.436, -5.044, 22.449], [-8.335, -3.243, 22.447], [-4.379, -5.978, 22.408], [-10.27, -4.126, 22.485], [-4.396, 3.269, 22.525], [-2.415, -0.428, 22.499], [-8.31, 1.434, 22.52], [-6.353, -2.277, 22.478]]}, "structure_relaxed_in_r2scan": {"lattice_angstrom": [[-7.841, 5.545, 0.0], [-3.921, -11.089, 0.0], [1.927, 2.39, 40.069]], "species": ["Mo", "Mo", "Mo", "N", "N", "N", "Mo", "N", "N", "N", "Mo", "Mo", "Mo", "Mo", "Mo", "Mo", "Mo", "Mo", "N", "Mo", "Mo", "N", "N", "Mo", "Mo", "Mo", "Mo", "Mo", "Mo", "Mo", "N", "Mo", "N", "Mo", "Mo", "Si", "Si", "Si", "Ge", "Ge", "Ge", "Mo", "Si", "Ge", "Ge", "Ge", "Si", "Si", "Ge", "Ge", "Ge", "Si", "Si", "Ge", "Si", "Si", "Si", "Ge", "Si", "Ge", "Si", "Ge", "Ge", "Si", "Ge", "Si", "Si", "Si", "Si", "Si", "Ge", "Ge", "Ge", "Ge", "Ge", "Si", "Si", "Si", "Si", "Si", "Ge", "Ge", "Ge", "Ge", "Ge", "Si", "Si", "Si", "Si", "Si", "Ge", "Ge", "Ge", "Ge", "Ge", "Si", "Si", "Si", "Si", "Si", "Ge", "Ge", "Ge", "Ge", "Ge", "Si", "Si", "Si", "Si", "Si", "Ge", "Ge", "Ge", "Ge", "Ge", "Si", "Si", "Si", "Si", "Si", "Ge", "Ge", "Ge", "Ge", "Ge", "Si", "Si", "Si", "Si", "Si", "Ge", "Ge", "Ge", "Ge", "Ge", "Si", "Si", "Ge", "Ge", "Si", "Ge", "Ge", "Si", "Si", "Ge", "Ge", "Ge", "Si", "Si", "Ge", "Si", "Ge", "Si", "Ge", "Si", "Si", "Si", "Si", "Si", "N", "N", "N", "N", "Mo", "Mo", "Mo", "Mo", "Mo", "Mo", "Mo", "Mo", "Mo", "Mo", "N", "Mo", "Mo", "N", "Mo", "Mo", "Mo", "Mo", "Mo", "Mo", "Mo", "Mo", "Mo", "Mo", "N", "N", "N", "N", "N", "N", "Mo", "Mo", "N", "N", "N", "N", "N", "N", "Mo", "Mo", "Mo", "Mo", "Mo", "Mo", "Mo", "Mo", "Mo", "Mo", "Mo", "Mo", "Mo", "Mo", "Mo", "Mo", "Mo", "Mo", "Mo", "Mo", "Mo", "Mo", "Mo", "Mo", "N", "N", "N", "N", "N", "N", "N", "N", "N", "N", "N", "N", "Mo", "Mo", "Mo", "Mo", "Mo", "Mo", "Mo", "Mo", "Mo", "Mo", "Mo", "Mo", "Mo", "Mo", "Mo", "Mo", "Mo", "Mo", "Mo", "Mo", "Mo", "Mo", "Mo", "Mo", "N", "N", "N", "N", "N", "N"], "cartesian_positions_angstrom": [[-7.556, -1.932, -15.883], [-5.567, -5.649, -15.836], [-3.578, -0.084, -15.877], [-7.469, -6.554, -15.815], [-3.506, -4.719, -15.705], [-1.609, 0.8, -15.816], [-5.564, 3.599, -15.787], [-7.512, 2.635, -15.73], [-5.52, -1.065, -15.616], [-9.455, -2.857, -15.61], [-3.592, -9.382, -15.658], [-6.482, -8.413, -15.615], [-1.586, -3.784, -15.495], [-0.586, -1.014, -15.522], [-4.441, -2.847, -15.427], [-8.523, -4.709, -15.511], [-6.488, 0.771, -15.475], [-2.456, -6.521, -15.353], [-7.53, -1.991, -13.864], [-6.474, -3.766, -13.812], [-4.492, 1.733, -13.868], [-5.485, -5.624, -13.798], [-3.523, -0.04, -13.843], [-4.579, -7.494, -13.737], [-7.493, -6.738, -13.759], [-1.418, 0.904, -13.764], [-8.367, -0.15, -13.672], [-2.569, -1.818, -13.708], [-10.327, -5.602, -13.774], [-3.574, -4.714, -13.635], [-5.497, 3.596, -13.77], [-7.413, 2.708, -13.644], [-3.415, -9.275, -13.616], [-5.543, -1.06, -13.434], [-9.406, -2.845, -12.956], [-1.667, -3.734, -12.254], [-8.308, -4.918, -12.246], [-6.356, 0.986, -12.205], [-0.501, -0.982, -12.092], [-6.365, -8.358, -11.957], [-3.192, -6.603, -11.796], [-5.9, -5.569, -11.759], [-5.669, -2.926, -11.57], [-3.799, -1.491, -11.47], [-7.736, -1.462, -11.37], [-9.794, -4.024, -10.225], [-0.068, 0.081, -9.96], [-7.774, -5.556, -9.894], [-2.016, 1.503, -9.822], [-1.901, -4.128, -9.834], [-5.938, 1.258, -9.812], [-3.848, -5.58, -9.739], [-3.899, 0.026, -9.672], [-5.87, -4.166, -9.516], [-7.877, -0.058, -9.474], [-9.827, -2.888, -7.951], [-5.911, 2.795, -7.945], [-7.826, 4.25, -7.937], [-1.914, -2.724, -7.88], [-7.868, -6.93, -7.899], [-5.896, -8.288, -7.835], [-3.896, -6.975, -7.812], [-3.867, -1.363, -7.757], [-5.838, -2.707, -7.661], [-7.902, -1.506, -7.655], [-3.925, 0.038, -5.845], [-7.86, -5.565, -5.908], [-0.006, -0.009, -5.9], [-3.879, -5.557, -5.878], [-7.848, 0.013, -5.828], [-5.867, -4.22, -5.832], [-5.898, 1.419, -5.929], [-1.946, -4.129, -5.908], [-1.959, 1.4, -5.879], [-9.815, -4.182, -5.908], [-5.881, -8.317, -3.921], [-5.881, -2.772, -3.921], [-9.802, -2.772, -3.921], [-1.96, -2.772, -3.921], [-5.881, 2.772, -3.921], [-3.921, -1.386, -3.921], [-7.841, -6.931, -3.921], [-7.841, 4.158, -3.921], [-3.921, -6.931, -3.921], [-7.841, -1.386, -3.921], [-3.921, -5.545, -1.96], [-3.921, 0.0, -1.96], [-7.841, 0.0, -1.96], [-11.762, -5.545, -1.96], [-7.841, -5.545, -1.96], [-1.96, 1.386, -1.96], [-5.881, -4.158, -1.96], [-9.802, -4.158, -1.96], [-1.96, -4.158, -1.96], [-5.881, 1.386, -1.96], [-1.96, -2.772, 0.0], [-5.881, -8.317, 0.0], [-5.881, 2.772, 0.0], [-9.802, -2.772, 0.0], [-5.881, -2.772, 0.0], [-3.921, -6.931, 0.0], [-3.921, -1.386, 0.0], [-7.841, -1.386, 0.0], [-7.841, 4.158, 0.0], [-7.841, -6.931, 0.0], [-11.762, -5.545, 1.96], [-3.921, -5.545, 1.96], [-7.841, -5.545, 1.96], [-7.841, 0.0, 1.96], [-3.921, 0.0, 1.96], [-1.96, -4.158, 1.96], [-1.96, 1.386, 1.96], [-5.881, 1.386, 1.96], [-9.802, -4.158, 1.96], [-5.881, -4.158, 1.96], [-9.802, -2.772, 3.921], [-1.96, -2.772, 3.921], [-5.881, -2.772, 3.921], [-5.881, 2.772, 3.921], [-5.881, -8.317, 3.921], [-7.841, 4.158, 3.921], [-3.921, -6.931, 3.921], [-7.841, -6.931, 3.921], [-7.841, -1.386, 3.921], [-3.921, -1.386, 3.921], [-7.857, -0.023, 5.954], [0.009, -0.034, 5.898], [-3.878, 0.002, 5.874], [-7.837, -5.569, 5.919], [-3.95, -5.506, 5.85], [-9.786, -4.178, 5.877], [-1.968, -4.202, 5.819], [-5.909, -4.112, 5.849], [-5.867, 1.345, 5.893], [-1.94, 1.382, 5.868], [-5.872, -2.46, 7.623], [-9.819, -2.697, 7.764], [-7.836, 3.974, 7.768], [-3.946, -6.931, 7.757], [-5.864, -8.324, 7.819], [-7.864, -6.971, 7.906], [-3.786, -1.309, 7.876], [-1.977, -2.884, 7.786], [-5.855, 2.64, 7.907], [-7.897, -1.227, 8.117], [-5.873, -4.16, 9.14], [-10.035, -4.165, 9.656], [-7.862, -5.347, 9.724], [-7.933, 5.171, 9.787], [-2.055, -4.372, 9.742], [-4.124, -5.684, 9.846], [-5.599, -9.586, 9.828], [-3.591, 0.025, 9.907], [-5.321, 1.63, 10.045], [-7.941, -0.508, 10.652], [-2.004, -2.29, 10.994], [-3.753, -7.962, 11.094], [-9.775, -6.229, 11.079], [-5.846, -4.206, 11.434], [-6.855, -7.208, 12.291], [-8.669, -3.346, 12.284], [-4.935, -1.519, 12.292], [-6.905, 2.192, 12.363], [-8.727, 1.325, 12.325], [-5.98, 0.3, 12.271], [-7.922, 4.171, 12.226], [-7.8, -5.393, 12.373], [-4.807, -6.159, 12.404], [-6.952, -2.23, 12.424], [-5.022, 2.995, 12.408], [-10.494, -4.187, 12.411], [-3.081, -0.599, 12.408], [-3.733, -3.342, 12.503], [-0.965, 0.365, 12.504], [-5.694, -8.916, 12.479], [-9.65, -1.424, 12.496], [-2.864, -5.199, 12.556], [-2.02, -2.418, 14.264], [-7.81, -0.544, 14.307], [-3.862, -7.993, 14.273], [-5.893, -4.287, 14.226], [-9.732, -6.174, 14.262], [-3.932, 1.238, 14.243], [-6.62, -6.992, 14.353], [-8.7, -3.371, 14.357], [-6.663, 2.179, 14.388], [-4.712, -1.451, 14.351], [-8.691, 1.341, 14.43], [-4.744, -6.07, 14.535], [-6.736, -2.411, 14.454], [-4.722, 3.15, 14.498], [-10.647, -4.266, 14.518], [-2.79, -0.527, 14.53], [-0.795, 0.35, 14.566], [-2.773, -5.189, 14.585], [-3.772, -7.941, 16.379], [-9.629, -6.101, 16.361], [-3.772, 1.289, 16.348], [-1.799, -2.382, 16.364], [-7.68, -0.549, 16.406], [-5.731, -4.249, 16.324], [-7.713, -5.16, 16.299], [-5.736, -8.898, 16.319], [-7.703, 4.09, 16.353], [-5.75, 0.404, 16.318], [-3.799, -3.331, 16.371], [-9.664, -1.471, 16.346], [-10.571, -4.227, 16.595], [-4.662, 3.176, 16.581], [-2.664, -0.489, 16.6], [-8.583, 1.355, 16.533], [-6.62, -2.354, 16.559], [-4.622, -6.038, 16.608], [-8.584, -3.29, 18.259], [-6.719, -7.023, 18.248], [-0.801, 0.392, 18.241], [-6.653, 2.251, 18.259], [-4.76, -1.474, 18.245], [-2.736, -5.139, 18.235], [-3.652, -7.903, 18.495], [-9.542, -6.081, 18.471], [-3.675, 1.349, 18.458], [-1.69, -2.37, 18.467], [-7.574, -0.518, 18.503], [-5.62, -4.184, 18.435], [-9.529, -1.408, 18.432], [-7.58, -5.128, 18.41], [-5.611, -8.818, 18.43], [-7.58, 4.119, 18.442], [-5.622, 0.422, 18.439], [-3.642, -3.257, 18.467], [-6.606, -6.98, 20.326], [-0.742, 0.406, 20.327], [-6.61, 2.264, 20.355], [-4.652, -1.427, 20.325], [-2.687, -5.115, 20.328], [-8.564, -3.267, 20.345], [-10.538, -4.219, 20.361], [-4.663, 3.209, 20.358], [-2.725, -0.512, 20.414], [-8.571, 1.324, 20.456], [-6.634, -2.31, 20.328], [-4.664, -6.054, 20.287], [-5.562, -8.807, 20.532], [-7.524, 4.141, 20.522], [-5.616, 0.434, 20.551], [-3.601, -3.25, 20.558], [-9.498, -1.407, 20.519], [-7.566, -5.116, 20.509], [-3.686, -7.899, 22.17], [-9.477, -6.035, 22.214], [-3.616, 1.361, 22.316], [-1.728, -2.368, 22.271], [-7.541, -0.498, 22.319], [-5.618, -4.18, 22.196], [-6.565, -6.962, 22.412], [-0.67, 0.458, 22.425], [-6.57, 2.256, 22.457], [-4.548, -1.394, 22.419], [-2.585, -5.052, 22.425], [-8.527, -3.292, 22.442], [-4.58, -6.025, 22.372], [-10.481, -4.189, 22.469], [-4.614, 3.214, 22.475], [-2.596, -0.485, 22.524], [-8.506, 1.386, 22.591], [-6.559, -2.337, 22.433]]}}, {"contact_face": "(100)", "contact_strains_percent": [6.8, 0.6], "area_angstrom2": 108.7, "formula": "Ge63Mo84N42Si63", "electron_barrier_eV": 0.83, "hole_barrier_eV": 0.21, "interface_energy_J_per_m2": 1.34, "k_mesh": [4, 2, 1], "largest_force_eV_per_angstrom": 0.116, "relaxation_settled": true, "thickest_mixed_layer_angstrom": 0.0, "contact_atoms": 126, "contact_atoms_over_3.6_angstrom_from_the_semiconductors": 81, "structure_from_the_learned_potential": {"lattice_angstrom": [[-7.841, 5.545, 0.0], [-3.921, -11.089, 0.0], [1.247, 0.625, 39.404]], "species": ["Mo", "Mo", "Mo", "N", "Mo", "N", "N", "Mo", "Mo", "N", "N", "Mo", "Mo", "N", "Mo", "Mo", "Mo", "Mo", "Mo", "Mo", "Mo", "Mo", "Mo", "Mo", "Mo", "Mo", "Mo", "Mo", "N", "Mo", "N", "N", "N", "Mo", "N", "N", "Si", "Si", "Ge", "Si", "Ge", "Ge", "Si", "Si", "Ge", "Ge", "Si", "Si", "Ge", "Si", "Ge", "Ge", "Si", "Si", "Ge", "Si", "Ge", "Si", "Ge", "Si", "Ge", "Si", "Ge", "Si", "Si", "Si", "Si", "Si", "Ge", "Ge", "Ge", "Ge", "Ge", "Si", "Si", "Si", "Si", "Si", "Ge", "Ge", "Ge", "Ge", "Ge", "Si", "Si", "Si", "Si", "Si", "Ge", "Ge", "Ge", "Ge", "Ge", "Si", "Si", "Si", "Si", "Si", "Ge", "Ge", "Ge", "Ge", "Ge", "Si", "Si", "Si", "Si", "Si", "Ge", "Ge", "Ge", "Ge", "Ge", "Si", "Si", "Si", "Si", "Si", "Ge", "Ge", "Ge", "Ge", "Ge", "Si", "Si", "Si", "Si", "Si", "Ge", "Ge", "Ge", "Ge", "Ge", "Ge", "Si", "Si", "Ge", "Ge", "Ge", "Ge", "Si", "Si", "Si", "Si", "Ge", "Ge", "Si", "Si", "Ge", "Si", "Ge", "Si", "Ge", "Ge", "Ge", "Ge", "Ge", "Ge", "Si", "Si", "Si", "Si", "N", "N", "N", "N", "N", "N", "Mo", "Mo", "Mo", "Mo", "Mo", "Mo", "Mo", "Mo", "Mo", "Mo", "Mo", "Mo", "Mo", "Mo", "Mo", "Mo", "Mo", "Mo", "Mo", "Mo", "Mo", "N", "Mo", "Mo", "N", "Mo", "N", "N", "N", "N", "Mo", "Mo", "Mo", "Mo", "Mo", "Mo", "N", "N", "N", "Mo", "Mo", "Mo", "N", "N", "N", "Mo", "Mo", "Mo", "Mo", "Mo", "Mo", "Mo", "Mo", "Mo", "N", "N", "N", "Mo", "Mo", "Mo", "N", "N", "N", "Mo", "Mo", "Mo", "Mo", "Mo", "Mo", "Mo", "Mo", "Mo", "N", "N", "N", "Mo", "Mo", "Mo", "N", "N", "N", "Mo", "Mo", "Mo"], "cartesian_positions_angstrom": [[-3.337, -5.504, -15.3], [-10.458, -6.165, -15.287], [-7.26, -7.362, -15.282], [-5.392, -6.196, -15.292], [-6.523, -4.333, -15.265], [-9.31, 1.19, -15.28], [-8.387, -5.491, -15.284], [-2.609, -2.491, -15.243], [-7.244, 1.885, -15.242], [-8.395, 3.766, -15.254], [-4.483, -3.641, -15.263], [-8.251, -0.757, -15.314], [-9.429, -3.559, -15.312], [-5.4, 3.046, -15.226], [-4.417, -8.163, -15.259], [-5.468, -1.689, -15.234], [-1.611, 0.161, -15.209], [-4.335, 1.117, -15.199], [-5.312, -6.424, -13.306], [-8.474, -5.305, -13.289], [-9.237, 1.057, -13.267], [-11.319, -4.525, -13.322], [-6.386, 0.218, -13.316], [-4.529, -3.422, -13.258], [-0.763, -1.611, -13.248], [-10.252, -1.696, -13.302], [-5.198, 2.882, -13.218], [-7.427, -2.605, -13.275], [-8.288, -0.724, -13.23], [-6.35, -9.02, -13.142], [-9.434, -3.571, -13.197], [-4.381, 1.053, -13.084], [-1.572, 0.218, -13.077], [-3.511, -0.807, -13.042], [-4.346, -8.206, -13.103], [-5.517, -1.657, -13.058], [-6.419, -4.502, -11.991], [-7.268, 2.165, -11.975], [-3.455, -5.43, -11.861], [-2.502, -2.782, -11.749], [-6.576, 4.635, -11.753], [-7.288, -7.019, -11.628], [-8.819, -2.054, -11.096], [-3.886, -0.118, -10.286], [-1.986, 1.444, -10.23], [-6.06, 1.181, -9.991], [-11.573, -5.336, -9.911], [-8.09, -0.173, -9.765], [-9.56, -3.98, -9.715], [-7.804, -5.683, -9.656], [-5.913, -4.263, -9.61], [-1.958, -3.965, -9.625], [-3.849, -5.386, -9.526], [-5.87, -8.447, -8.03], [-3.932, -1.27, -8.05], [-5.947, 2.656, -7.973], [-7.752, 4.268, -7.926], [-5.901, -2.671, -7.854], [-3.91, -7.038, -7.818], [-9.747, -2.793, -7.681], [-7.881, -1.336, -7.705], [-1.923, -2.566, -7.764], [-7.865, -7.116, -7.791], [-3.928, -0.001, -5.96], [-7.82, -5.602, -5.902], [0.014, -0.008, -5.888], [-3.928, -5.552, -5.905], [-7.851, 0.065, -5.815], [-5.879, -4.144, -5.914], [-5.884, 1.405, -5.903], [-1.977, -4.106, -5.892], [-1.95, 1.381, -5.942], [-9.778, -4.221, -5.803], [-5.881, -8.317, -3.921], [-5.881, -2.772, -3.921], [-9.802, -2.772, -3.921], [-1.96, -2.772, -3.921], [-5.881, 2.772, -3.921], [-3.921, -1.386, -3.921], [-7.841, -6.931, -3.921], [-7.841, 4.158, -3.921], [-3.921, -6.931, -3.921], [-7.841, -1.386, -3.921], [-3.921, -5.545, -1.96], [-3.921, 0.0, -1.96], [-7.841, 0.0, -1.96], [-11.762, -5.545, -1.96], [-7.841, -5.545, -1.96], [-1.96, 1.386, -1.96], [-5.881, -4.158, -1.96], [-9.802, -4.158, -1.96], [-1.96, -4.158, -1.96], [-5.881, 1.386, -1.96], [-1.96, -2.772, 0.0], [-5.881, -8.317, 0.0], [-5.881, 2.772, 0.0], [-9.802, -2.772, 0.0], [-5.881, -2.772, 0.0], [-3.921, -6.931, 0.0], [-3.921, -1.386, 0.0], [-7.841, -1.386, 0.0], [-7.841, 4.158, 0.0], [-7.841, -6.931, 0.0], [-11.762, -5.545, 1.96], [-3.921, -5.545, 1.96], [-7.841, -5.545, 1.96], [-7.841, 0.0, 1.96], [-3.921, 0.0, 1.96], [-1.96, -4.158, 1.96], [-1.96, 1.386, 1.96], [-5.881, 1.386, 1.96], [-9.802, -4.158, 1.96], [-5.881, -4.158, 1.96], [-9.802, -2.772, 3.921], [-1.96, -2.772, 3.921], [-5.881, -2.772, 3.921], [-5.881, 2.772, 3.921], [-5.881, -8.317, 3.921], [-7.841, 4.158, 3.921], [-3.921, -6.931, 3.921], [-7.841, -6.931, 3.921], [-7.841, -1.386, 3.921], [-3.921, -1.386, 3.921], [-7.811, 0.021, 5.866], [-0.018, -0.038, 5.894], [-3.953, -0.027, 5.908], [-7.845, -5.564, 5.919], [-3.916, -5.492, 5.847], [-9.806, -4.213, 5.822], [-1.94, -4.123, 5.93], [-5.883, -4.131, 5.937], [-5.87, 1.42, 5.928], [-1.995, 1.348, 5.838], [-3.923, -6.987, 7.678], [-9.772, -2.738, 7.669], [-5.944, -8.276, 7.714], [-7.786, -1.394, 7.786], [-7.828, 4.16, 7.901], [-3.928, -1.328, 7.939], [-7.917, -6.908, 7.942], [-1.996, -2.764, 7.955], [-5.905, 2.702, 8.002], [-5.828, -2.82, 8.0], [-11.706, -5.306, 9.692], [-5.897, -9.593, 9.667], [-9.738, -3.842, 9.759], [-7.955, -0.133, 9.798], [-3.871, -6.006, 9.832], [-2.073, -4.261, 9.914], [-7.932, -5.433, 9.918], [-5.738, -4.37, 9.938], [-3.843, -0.022, 9.999], [-5.948, 1.307, 10.071], [-9.489, -1.582, 11.076], [-4.971, -7.841, 11.147], [-2.794, -1.829, 11.388], [-8.304, 4.356, 11.534], [-8.855, -5.814, 12.167], [-6.099, 2.527, 12.234], [-5.264, -3.886, 12.316], [-2.167, -4.54, 12.456], [-6.242, -6.491, 12.597], [-7.076, -0.212, 13.621], [-3.108, 1.56, 13.64], [-8.164, -2.843, 13.632], [-4.119, -10.359, 13.71], [-4.285, -0.994, 13.675], [-3.179, -7.592, 13.719], [-9.144, -1.045, 13.714], [-2.098, -0.25, 13.74], [-6.964, 4.439, 13.678], [-3.416, -2.812, 13.736], [-10.0, -3.935, 13.807], [-5.177, 0.799, 13.825], [-5.121, -8.458, 13.815], [-7.955, 1.586, 13.763], [-4.098, -5.714, 13.759], [-8.047, -7.763, 13.781], [-6.152, -2.034, 13.839], [-7.206, -4.588, 13.846], [-4.284, -10.26, 15.79], [-3.076, 1.7, 15.764], [-7.091, -0.035, 15.763], [-1.359, -1.792, 15.756], [-3.074, -7.522, 15.786], [-4.269, -1.099, 15.795], [-8.201, -2.903, 15.787], [-6.024, -6.767, 15.746], [-2.14, -4.863, 15.746], [-8.146, 1.865, 15.742], [-5.256, -3.693, 15.782], [-9.186, -5.559, 15.774], [-8.068, -7.452, 15.783], [-6.065, 2.6, 15.772], [-4.187, -5.605, 15.78], [-7.173, 4.468, 15.776], [-3.21, -2.986, 15.803], [-7.12, -4.851, 15.831], [-9.112, -1.118, 17.808], [-5.176, -8.554, 17.787], [-5.189, 0.691, 17.818], [-2.172, -0.088, 17.821], [-6.103, -1.909, 17.836], [-10.035, -3.737, 17.822], [-7.214, -0.076, 17.869], [-3.299, -7.469, 17.907], [-3.278, 1.74, 17.886], [-3.02, -3.019, 17.884], [-6.936, -4.881, 17.896], [-6.939, 4.372, 17.889], [-8.014, -2.961, 17.884], [-4.074, -10.371, 17.912], [-4.087, -1.123, 17.908], [-8.256, 1.82, 17.866], [-4.337, -5.578, 17.878], [-8.258, -7.451, 17.881], [-9.074, -5.796, 19.975], [-1.255, -2.075, 19.96], [-5.165, -3.934, 19.93], [-2.207, -4.654, 19.952], [-6.134, -6.505, 19.982], [-6.117, 2.73, 19.961], [-7.208, -4.669, 19.962], [-7.195, 4.555, 19.968], [-3.29, -2.83, 19.97], [-2.994, -7.642, 19.966], [-2.989, 1.58, 19.968], [-6.909, -0.237, 19.95], [-8.005, -7.627, 19.968], [-8.023, 1.644, 19.946], [-4.1, -5.764, 19.956], [-8.307, -2.788, 19.952], [-4.376, -10.199, 19.973], [-4.369, -0.947, 19.969], [-5.174, 0.732, 22.1], [-9.109, -1.136, 22.109], [-5.179, -8.535, 22.126], [-10.039, -3.775, 22.104], [-2.192, -0.061, 22.126], [-6.11, -1.884, 22.129], [-3.279, 1.764, 22.059], [-7.216, -0.066, 21.992], [-3.285, -7.475, 22.041], [-6.951, 4.369, 22.048], [-3.019, -3.019, 22.041], [-6.951, -4.87, 22.03], [-4.1, -1.121, 22.059], [-8.009, -2.969, 22.003], [-4.097, -10.378, 22.062], [-8.236, -7.431, 22.052], [-8.255, 1.825, 22.035], [-4.332, -5.573, 22.032]]}, "structure_relaxed_in_r2scan": {"lattice_angstrom": [[-7.841, 5.545, 0.0], [-3.921, -11.089, 0.0], [1.258, 0.674, 39.431]], "species": ["Mo", "Mo", "Mo", "N", "Mo", "N", "N", "Mo", "Mo", "N", "N", "Mo", "Mo", "N", "Mo", "Mo", "Mo", "Mo", "Mo", "Mo", "Mo", "Mo", "Mo", "Mo", "Mo", "Mo", "Mo", "Mo", "N", "Mo", "N", "N", "N", "Mo", "N", "N", "Si", "Si", "Ge", "Si", "Ge", "Ge", "Si", "Si", "Ge", "Ge", "Si", "Si", "Ge", "Si", "Ge", "Ge", "Si", "Si", "Ge", "Si", "Ge", "Si", "Ge", "Si", "Ge", "Si", "Ge", "Si", "Si", "Si", "Si", "Si", "Ge", "Ge", "Ge", "Ge", "Ge", "Si", "Si", "Si", "Si", "Si", "Ge", "Ge", "Ge", "Ge", "Ge", "Si", "Si", "Si", "Si", "Si", "Ge", "Ge", "Ge", "Ge", "Ge", "Si", "Si", "Si", "Si", "Si", "Ge", "Ge", "Ge", "Ge", "Ge", "Si", "Si", "Si", "Si", "Si", "Ge", "Ge", "Ge", "Ge", "Ge", "Si", "Si", "Si", "Si", "Si", "Ge", "Ge", "Ge", "Ge", "Ge", "Si", "Si", "Si", "Si", "Si", "Ge", "Ge", "Ge", "Ge", "Ge", "Ge", "Si", "Si", "Ge", "Ge", "Ge", "Ge", "Si", "Si", "Si", "Si", "Ge", "Ge", "Si", "Si", "Ge", "Si", "Ge", "Si", "Ge", "Ge", "Ge", "Ge", "Ge", "Ge", "Si", "Si", "Si", "Si", "N", "N", "N", "N", "N", "N", "Mo", "Mo", "Mo", "Mo", "Mo", "Mo", "Mo", "Mo", "Mo", "Mo", "Mo", "Mo", "Mo", "Mo", "Mo", "Mo", "Mo", "Mo", "Mo", "Mo", "Mo", "N", "Mo", "Mo", "N", "Mo", "N", "N", "N", "N", "Mo", "Mo", "Mo", "Mo", "Mo", "Mo", "N", "N", "N", "Mo", "Mo", "Mo", "N", "N", "N", "Mo", "Mo", "Mo", "Mo", "Mo", "Mo", "Mo", "Mo", "Mo", "N", "N", "N", "Mo", "Mo", "Mo", "N", "N", "N", "Mo", "Mo", "Mo", "Mo", "Mo", "Mo", "Mo", "Mo", "Mo", "N", "N", "N", "Mo", "Mo", "Mo", "N", "N", "N", "Mo", "Mo", "Mo"], "cartesian_positions_angstrom": [[-3.327, -5.528, -15.291], [-10.431, -6.149, -15.291], [-7.239, -7.366, -15.306], [-5.408, -6.198, -15.327], [-6.481, -4.283, -15.274], [-9.311, 1.149, -15.304], [-8.319, -5.443, -15.298], [-2.565, -2.48, -15.287], [-7.218, 1.876, -15.252], [-8.342, 3.8, -15.274], [-4.414, -3.622, -15.292], [-8.352, -0.795, -15.305], [-9.264, -3.508, -15.313], [-5.39, 3.024, -15.252], [-4.493, -8.141, -15.28], [-5.342, -1.676, -15.263], [-1.509, 0.18, -15.229], [-4.378, 1.108, -15.212], [-5.275, -6.401, -13.337], [-8.464, -5.287, -13.314], [-9.185, 1.05, -13.306], [-11.285, -4.563, -13.333], [-6.363, 0.286, -13.322], [-4.535, -3.415, -13.296], [-0.738, -1.621, -13.279], [-10.277, -1.678, -13.238], [-5.181, 2.924, -13.252], [-7.373, -2.584, -13.237], [-8.241, -0.728, -13.262], [-6.336, -8.986, -13.093], [-9.422, -3.53, -13.254], [-4.334, 1.064, -13.101], [-1.57, 0.236, -13.107], [-3.47, -0.824, -13.009], [-4.312, -8.238, -13.119], [-5.493, -1.596, -13.091], [-6.372, -4.485, -11.951], [-7.231, 2.199, -11.916], [-3.464, -5.401, -11.813], [-2.523, -2.853, -11.73], [-6.554, 4.631, -11.733], [-7.22, -6.963, -11.611], [-8.805, -2.07, -11.094], [-3.903, -0.091, -10.284], [-1.971, 1.421, -10.23], [-6.092, 1.171, -9.944], [-11.553, -5.348, -9.863], [-8.103, -0.2, -9.741], [-9.555, -3.966, -9.715], [-7.816, -5.694, -9.607], [-5.933, -4.272, -9.584], [-1.944, -3.96, -9.608], [-3.855, -5.358, -9.484], [-5.871, -8.446, -8.025], [-3.941, -1.265, -8.048], [-5.96, 2.646, -7.927], [-7.749, 4.273, -7.887], [-5.905, -2.662, -7.841], [-3.909, -7.047, -7.822], [-9.747, -2.8, -7.668], [-7.888, -1.341, -7.678], [-1.923, -2.555, -7.75], [-7.878, -7.136, -7.77], [-3.932, 0.001, -5.954], [-7.821, -5.6, -5.89], [0.015, 0.002, -5.865], [-3.928, -5.557, -5.909], [-7.856, 0.067, -5.801], [-5.876, -4.147, -5.921], [-5.89, 1.392, -5.881], [-1.984, -4.106, -5.889], [-1.954, 1.378, -5.941], [-9.782, -4.222, -5.797], [-5.881, -8.317, -3.921], [-5.881, -2.772, -3.921], [-9.802, -2.772, -3.921], [-1.96, -2.772, -3.921], [-5.881, 2.772, -3.921], [-3.921, -1.386, -3.921], [-7.841, -6.931, -3.921], [-7.841, 4.158, -3.921], [-3.921, -6.931, -3.921], [-7.841, -1.386, -3.921], [-3.921, -5.545, -1.96], [-3.921, 0.0, -1.96], [-7.841, 0.0, -1.96], [-11.762, -5.545, -1.96], [-7.841, -5.545, -1.96], [-1.96, 1.386, -1.96], [-5.881, -4.158, -1.96], [-9.802, -4.158, -1.96], [-1.96, -4.158, -1.96], [-5.881, 1.386, -1.96], [-1.96, -2.772, 0.0], [-5.881, -8.317, 0.0], [-5.881, 2.772, 0.0], [-9.802, -2.772, 0.0], [-5.881, -2.772, 0.0], [-3.921, -6.931, 0.0], [-3.921, -1.386, 0.0], [-7.841, -1.386, 0.0], [-7.841, 4.158, 0.0], [-7.841, -6.931, 0.0], [-11.762, -5.545, 1.96], [-3.921, -5.545, 1.96], [-7.841, -5.545, 1.96], [-7.841, 0.0, 1.96], [-3.921, 0.0, 1.96], [-1.96, -4.158, 1.96], [-1.96, 1.386, 1.96], [-5.881, 1.386, 1.96], [-9.802, -4.158, 1.96], [-5.881, -4.158, 1.96], [-9.802, -2.772, 3.921], [-1.96, -2.772, 3.921], [-5.881, -2.772, 3.921], [-5.881, 2.772, 3.921], [-5.881, -8.317, 3.921], [-7.841, 4.158, 3.921], [-3.921, -6.931, 3.921], [-7.841, -6.931, 3.921], [-7.841, -1.386, 3.921], [-3.921, -1.386, 3.921], [-7.817, 0.033, 5.85], [-0.024, -0.048, 5.908], [-3.935, -0.035, 5.902], [-7.853, -5.551, 5.903], [-3.918, -5.48, 5.825], [-9.817, -4.21, 5.83], [-1.943, -4.114, 5.94], [-5.889, -4.132, 5.925], [-5.865, 1.405, 5.912], [-1.995, 1.34, 5.821], [-3.951, -6.981, 7.632], [-9.789, -2.712, 7.657], [-5.953, -8.269, 7.664], [-7.787, -1.391, 7.746], [-7.824, 4.159, 7.942], [-3.905, -1.332, 7.947], [-7.918, -6.898, 7.91], [-1.988, -2.801, 8.014], [-5.897, 2.708, 7.963], [-5.833, -2.785, 7.95], [-11.716, -5.249, 9.72], [-5.886, -9.523, 9.638], [-9.712, -3.816, 9.749], [-7.847, -0.168, 9.78], [-4.002, -5.954, 9.738], [-2.06, -4.439, 9.926], [-7.914, -5.433, 9.894], [-5.769, -4.306, 9.897], [-3.825, 0.04, 9.975], [-5.916, 1.373, 10.071], [-9.165, -1.688, 11.13], [-4.944, -7.781, 11.127], [-2.794, -1.646, 11.465], [-8.329, 4.471, 11.579], [-8.809, -5.814, 12.153], [-6.051, 2.612, 12.234], [-5.293, -3.906, 12.284], [-2.08, -4.395, 12.384], [-6.193, -6.379, 12.551], [-7.018, -0.205, 13.716], [-3.049, 1.627, 13.666], [-8.149, -2.78, 13.734], [-4.095, -10.274, 13.738], [-4.279, -0.925, 13.758], [-3.104, -7.548, 13.715], [-9.107, -0.959, 13.664], [-2.083, -0.186, 13.78], [-6.964, 4.48, 13.712], [-3.376, -2.778, 13.764], [-9.951, -3.902, 13.841], [-5.156, 0.886, 13.831], [-5.065, -8.359, 13.771], [-7.895, 1.618, 13.816], [-4.016, -5.654, 13.775], [-7.979, -7.67, 13.846], [-6.089, -2.042, 13.836], [-7.222, -4.575, 13.897], [-4.187, -10.128, 15.783], [-3.115, 1.774, 15.792], [-7.138, 0.023, 15.822], [-1.326, -1.727, 15.771], [-3.164, -7.477, 15.786], [-4.112, -0.994, 15.828], [-8.099, -2.853, 15.821], [-5.973, -6.719, 15.763], [-2.093, -4.803, 15.766], [-8.115, 1.927, 15.78], [-5.23, -3.606, 15.813], [-9.189, -5.475, 15.803], [-8.049, -7.387, 15.835], [-6.039, 2.628, 15.802], [-4.162, -5.535, 15.776], [-7.119, 4.538, 15.822], [-3.146, -2.909, 15.827], [-7.075, -4.777, 15.883], [-9.069, -1.029, 17.847], [-5.098, -8.467, 17.821], [-5.113, 0.768, 17.843], [-2.141, -0.053, 17.835], [-6.069, -1.888, 17.863], [-10.05, -3.706, 17.828], [-7.138, 0.009, 17.919], [-3.228, -7.36, 17.941], [-3.196, 1.834, 17.927], [-3.039, -2.996, 17.898], [-6.952, -4.846, 17.925], [-6.955, 4.381, 17.912], [-8.005, -2.911, 17.942], [-4.06, -10.349, 17.935], [-4.053, -1.096, 17.952], [-8.183, 1.892, 17.901], [-4.257, -5.474, 17.892], [-8.169, -7.35, 17.906], [-9.049, -5.717, 19.984], [-1.219, -1.987, 19.968], [-5.124, -3.842, 19.95], [-2.174, -4.617, 19.97], [-6.09, -6.457, 19.99], [-6.084, 2.788, 19.991], [-7.159, -4.598, 19.994], [-7.148, 4.65, 19.985], [-3.231, -2.746, 19.986], [-3.006, -7.606, 19.982], [-3.028, 1.616, 19.992], [-6.959, -0.216, 19.979], [-7.981, -7.576, 19.99], [-7.995, 1.689, 19.973], [-4.073, -5.72, 19.966], [-8.188, -2.691, 19.974], [-4.27, -10.089, 19.991], [-4.287, -0.85, 19.982], [-5.111, 0.801, 22.115], [-9.063, -1.055, 22.108], [-5.12, -8.444, 22.147], [-10.038, -3.725, 22.123], [-2.166, -0.031, 22.153], [-6.087, -1.835, 22.117], [-3.213, 1.857, 22.051], [-7.161, 0.021, 22.006], [-3.236, -7.376, 22.041], [-6.983, 4.387, 22.058], [-3.015, -2.992, 22.055], [-6.954, -4.844, 22.05], [-4.069, -1.086, 22.054], [-7.993, -2.928, 22.011], [-4.076, -10.34, 22.044], [-8.142, -7.326, 22.065], [-8.19, 1.93, 22.049], [-4.276, -5.464, 22.045]]}}], "notes_on_the_results": {"notes": ["the search could add or remove atoms at the chemical potentials given, as if from a reservoir, and the interface energy includes what that gained; had the two crystals been their only source, with pure elements left over, the same cells would give 1.30 J/m², or less if those elements reacted in turn", "the learned potential has this contact's own cell up to 4% from r²SCAN's, so its choice of cells, and the strain energy that the interface energy rests on, are less sure"]}, "run_times": ["structure search with the learned potential PET-MAD, 2 runs (252 to 267 atoms): 1,188 to 1,423 s each on 16 vCPUs (AMD EPYC).", "r²SCAN relaxation in our DFT code, 2 runs (252 to 267 atoms): 657 to 710 s each on 60 vCPUs (AMD EPYC).", "r²SCAN single point in our DFT code (267 atoms): 454 s on 60 vCPUs (AMD EPYC).", "r²SCAN single point in our DFT code (252 atoms): 194 s on 60 vCPUs (AMD EPYC)."]}